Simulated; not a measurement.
{"formula": "CsAuThSe3", "space_group": "Cmcm", "property": "Bader charges", "method": {"name": "r²SCAN+rVV10, with Bader's analysis of the density", "program": "our DFT code", "known_error": "In our tests on over 100 crystals, our DFT code's and VASP's mean charges of an element differed by 0.01 e in the median, and by about 0.3 e at most, in perchlorates, where our DFT code's match a calculation with all the electrons."}, "notes": ["Sites are numbered by element in the order of the structure's list, and are given only where an element's atoms differ by 0.05 e or more.", "A Bader charge is not an oxidation state: in a salt it's usually smaller, and in an alloy it also counts how the atoms share the space.", "Our own script averages the atoms' charges, and gives any maximum of the density on a bond between two like atoms of a non-metal or metalloid to those atoms.", "The values leave out spin–orbit coupling.", "The remaining notes are on the crystal's structure and ground state.", "The gap in r²SCAN+rVV10 is typically 20 to 30% too narrow, by our tests."], "structure": {"cell": {"a": 4.277, "b": 15.745, "c": 10.93}, "sites": [["Cs", "4c", 0, 0.2533, 0.25], ["Au", "4c", 0, 0.5403, 0.25], ["Th", "4a", 0, 0, 0], ["Se", "4c", 0, 0.9356, 0.25], ["Se", "8f", 0, 0.3759, 0.546]], "relaxed_in": "r²SCAN+rVV10", "starting_structure": "a calculated one from the Open Quantum Materials Database"}, "values": {"mean_charges_e": {"Cs": 0.8, "Au": -0.2, "Th": 2.22, "Se": -0.94}, "charges_of_unlike_sites_e": {"Se1": -0.87, "Se2": -0.98}, "mean_basin_volumes_Å3": {"Cs": 36.7, "Au": 24.5, "Th": 21.4, "Se": 33.8}}, "ground_state": {"method": "r²SCAN+rVV10", "program": "our DFT code", "energy_above_hull_meV_per_atom": 0, "magnetic_order": "none"}, "run_times": {"this_property": ["Our DFT code, r²SCAN+rVV10 single point with Bader charges (12 atoms, 120 k-points): 33 s on 4 vCPUs (Intel Xeon)."]}}